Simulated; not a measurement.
{"formula": "Mg2Ag7Sn2", "space_group": "C2/m", "property": "orbital make-up of the electronic states", "method": {"name": "r²SCAN, with Löwdin's projections of the states", "program": "our DFT code", "known_error": "In our tests on 61 crystals, our DFT code and VASP agreed within 0.05 eV on a centre and 1 point on a share nine times in ten, but another choice of orbitals often changes a share by 10 to 60% of itself, and typically moves a centre by 0.1 eV, or by 0.3 for an early metal's d and 0.7 for a metal's p."}, "notes": ["Our DFT code projects the states on free atoms' orbitals, made orthogonal by Löwdin's method, and our own script averages over energy, so counts and shares are approximate.", "A shell's centre is the mean energy of the middle 80% of its filled states, over all its element's atoms, and its marks are the means around their 10% and 90% points. Its count includes its share of the bonds, so a formally empty shell has one too.", "Energies are from the Fermi level, and states are counted down to −12 eV, or −17 for Sn 5s and Sn 5p. A shell may have gaps between its marks, so its centre is a mean and needn't be a level. Weight in a distant band can pull a mark far out, and the centre too.", "Densities of states are of both spins, and are converged to about 5%, except beside narrow peaks and in dips. Those at the Fermi level are averaged over about 0.1 eV, so beside a steep edge they take in its tail.", "These states are calculated without spin–orbit coupling, which would split Sn 5p.", "The remaining notes are on the crystal's structure and ground state.", "r²SCAN puts grey tin, the reference for Sn, about 0.1 eV per atom too far below white tin, the metal (against the real difference in Mehl et al., arXiv:2010.07168). So a metal's formation energy can be about 0.1 eV too high for each Sn atom, as our fit to measured intermetallics also finds, with a wide scatter. That changes its energy above the hull only where elemental Sn is a competing phase."], "caution": "Some of these results are doubtful; see the notes after them.", "structure": {"cell": {"a": 9.82, "b": 9.635, "c": 5.079, "beta": 116.44}, "sites": [["Mg", "4g", 0, 0.2233, 0], ["Ag", "2c", 0, 0, 0.5], ["Ag", "4i", 0.4094, 0, 0.6803], ["Ag", "8j", 0.1656, 0.2441, 0.6573], ["Sn", "4i", 0.257, 0, 0.0448]], "relaxed_in": "r²SCAN", "starting_structure": "a calculated one from the Alexandria database"}, "values": {"filled_shells": {"Ag 4d": {"electrons_per_atom": 9.8, "centre_eV": -5.18, "lower_mark_eV": -6.2, "upper_mark_eV": -4.1}, "Sn 5s": {"electrons_per_atom": 1.7, "centre_eV": -7.72, "lower_mark_eV": -9.4, "upper_mark_eV": -2.1}, "Sn 5p": {"electrons_per_atom": 3.5, "centre_eV": -3.19, "lower_mark_eV": -6.3, "upper_mark_eV": -0.6}}, "states_at_the_fermi_level_per_eV_per_atom": 0.26, "mean_states_per_eV_per_atom_in_ranges_from_the_fermi_level": {"−1.5 to 0 eV": 0.3, "−0.3 to 0 eV": 0.26, "0 to 0.3 eV": 0.28, "0 to 1.5 eV": 0.26}, "shares_at_the_fermi_level_percent": {"Sn 5p": 36, "Ag 4d": 10, "Sn 5s": 4, "the rest": 50}, "states_at_the_fermi_level_per_eV_per_atom_of_its_element": {"Ag 4d": 0.04, "Sn 5s": 0.055, "Sn 5p": 0.53}}, "ground_state": {"method": "r²SCAN", "program": "our DFT code", "energy_above_hull_meV_per_atom": 74, "magnetic_order": "none"}, "notes_on_the_results": {"notes": ["Within 1.5 eV of the Fermi level the density of states, per eV and atom and averaged over about 0.1 eV, is highest (0.35) at the lower end of that range. Within 1.5 eV of the Fermi level it is lowest (0.24) at +0.95 eV.", "The rest of the states lies in shells that aren't named, such as most elements' outer s, or in no orbital, as between the atoms. At the Fermi level it is so large that the named shells are a poor description. Most metals' empty p shells aren't projected on, so their neighbours' counts and shares take in part of that weight."]}, "run_times": {"this_property": ["Our DFT code, r²SCAN single point with density of states (11 atoms, 288 k-points, 1,500-point k-mesh for the density of states): 75 s on 16 vCPUs (Intel Xeon)."]}}